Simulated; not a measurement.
{"fragment": "SiH3N(CH3)2", "formula": "SiC2H9N", "covered_by": "Pt*, 28 in the cell, or 17.7 a nm²", "face": "PtSi(011)", "about": "Part of a network of reactions for the thermal atomic layer deposition of PtSi on itself. The slab was cut from the crystal at rev-vdW-DF2's lattice (a = 5.657, b = 3.626, c = 5.967 Å), and is 8.2 Å thick, with its lowest 50% of atoms held and Si outermost. In rev-vdW-DF2 it had the lowest surface energy of 37 endings of 9 low-index faces that aren't polar, each in its smallest cell, at chemical potentials midway between those of the film's equilibria with its two neighbouring solids. In rev-vdW-DF2's tests of this slab with Cl, CO and an adatom, a finer k-mesh than the energies' moved an energy of adsorption by up to 0.02 eV (1.4%), and more held layers by 0.11 eV (9.7%), where the percentages are of those energies' mean size.", "method": "Plane-wave PAW DFT in our DFT code. rev-vdW-DF2 made the structures and vibrations, from starts that learned potentials proposed, and r²SCAN+rVV10, optB88-vdW and RPBE are single points on those structures. optB88-vdW is close kin to rev-vdW-DF2, so their agreement shows little. RPBE has no dispersion, so it binds large fragments too weakly, to the slab and to each other. A star marks what is adsorbed. Energies are electronic, with no zero-point energy unless they say so. PET-MAD ran with D3 dispersion. The slab is Pt48Si48, with its lowest 48 atoms held, in a cell of 1.58 nm² by 27.5 Å, with a dipole correction. Its k-mesh is 2×2 shifted for structures and 2×2 shifted for energies, which are extrapolated from a Gaussian smearing of 0.2 eV. Each energy had a search for lower electronic states. rev-vdW-DF2's also tested for a magnet, and the other methods have spin only where it found one. In a bond or a structure the slab's atoms are marked (s) and the layer's (l), and z is from the slab's highest atom under the layer alone. Atoms count as bonded within 1.22 times the sum of their covalent radii plus 0.1 Å, and hollows of different stacking aren't told apart. Wavenumbers are with the slab held still, so by the reduced mass the stretch of a bond to one of its atoms is too low, by up to about half where that atom is much the lighter. The layer is held still too, so the stretch of a heavy atom's bond to one of its light atoms can be several times too low. The layer serves as the surface. Its atoms stay near their places in the lowest arrangement found in which all touch the slab, and none of the slab's moves by over about 1.8 Å. Each energy is taken against that layer alone. Whatever the equation names is added to the whole layer. Whether such a layer would form, or last at a process's temperature, isn't tested here.", "the_layer_alone_in_rev-vdW-DF2": {"copies_by_their_bonds": {"Pt to 1 Si": 14, "Pt to 1 Pt and 2 Si": 4, "Pt to 2 Pt and 1 Si": 4, "Pt to 1 Pt and 1 Si": 4, "Pt to 3 Pt and 2 Si": 2}, "contacts_of_bonding_length_between_copies": {"Pt–Pt": 84}, "it_rebuilds_the_face": "It moves atoms of the slab by up to about 1.1 Å."}, "known_errors": ["Against 9 binding energies of H, O and small molecules on Ru, Rh and Ir, derived from measurements, the mean absolute error was 0.33 eV (29% of the mean size) in rev-vdW-DF2, 0.49 (43%) in r²SCAN+rVV10, 0.33 (29%) in optB88-vdW and 0.29 (25%) in RPBE. In rev-vdW-DF2, all of them were too strong. RPBE's error is mostly that of NH₃ and two alkanes, which it binds too weakly or not at all. In rev-vdW-DF2, 7 differences between them of over 0.2 eV (0.61 on average) were 25% off, and 100% had the right sign. So rev-vdW-DF2 missed our pass mark (0.2 eV and 25%, with differences under 50% off and 85% right in sign). Trends between faces are barely tested. No measured case had a halogen, a precursor or a large ligand, or was on Mo or a compound.", "That check is of clean faces. Among spectators only two values were checked, water's binding among O on Ru and CO's barrier to burning among O on Rh (with 0.44 of a layer, against the measured 0.5), and the mean absolute error was 0.18 eV (20% of the mean size) in rev-vdW-DF2, 0.33 (37%) in r²SCAN+rVV10, 0.18 (21%) in optB88-vdW and 0.27 (30%) in RPBE. These are too few for a pass.", "A lower arrangement may exist. A fragment that is no step's reactant has seldom had such a start.", "Of 161 random states and tops on covered faces, a search twice as long from another seed found one lower by over 0.1 eV for 29 (18%), by 1.12 eV at most, and only a higher one for 25. It found one for 1 of the 2 that had none.", "In 14 random cases with no spin in the narrower cells, VASP's r²SCAN+rVV10 gave the saddles' heights over their two ends within 0.008 eV of this program's on average (1.0% of their mean size), and 0.04 eV at worst."], "search": "The learned potential PET-MAD relaxed 112 starts, and then 64 changes to the lowest. The starts brought the free molecule down onto the layer, so a lower form may lie behind a barrier. Another learned potential relaxed the lowest again, with more starts. DFT relaxed 4 of the proposed structures.", "reaction": "SiH3N(CH3)2(g) → SiH3N(CH3)2*", "its_energy_eV": {"covered": {"rev-vdW-DF2": -1.28, "r²SCAN+rVV10": -1.48, "optB88-vdW": -1.34, "RPBE": -0.12, "range": "1.36 eV, 129% of their mean size (0.20 eV without RPBE)", "signs": "agree"}, "clean": {"rev-vdW-DF2": -1.39, "r²SCAN+rVV10": -1.63, "optB88-vdW": -1.43, "RPBE": -0.31}}, "rise_from_the_clean_face_eV": {"rev-vdW-DF2": 0.1, "r²SCAN+rVV10": 0.15, "optB88-vdW": 0.08, "RPBE": 0.19, "range": "0.11 eV, 85% of their mean size (0.07 eV without RPBE)", "signs": "agree"}, "in_rev-vdW-DF2": {"bonded": "N to 1 Pt", "bonded_on_the_clean_face": "N to 1 Si", "bonds_to_the_slab_Å": {"N5–Pt(l)": [2.2]}, "own_bonds_Å": {"C1–N5": 1.49, "N5–C6": 1.49, "N5–Si10": 1.81, "Si10–H11": 1.5, "Si10–H12": 1.51, "Si10–H13": 1.48}, "bader_charge_e": 0.25, "bader_charges_e": {"C1": 0.28, "N5": -1.29, "C6": 0.28, "Si10": 2.69}, "work_function_eV": {"the_layer_alone": 5.58, "with_it": 4.62}, "wavenumbers_cm-1": "43 60 65 132 185 207 259 268 282 292 334 414 617 635 676 832 878 896 913 999 1080 1108 1146 1212 1388 1411 1420 1428 1439 1448 1960 2113 2191 2903 2906 2988 2995 3023 3031", "structure_Å": "C1 0.00 0.00 5.23; H2 -1.07 -0.18 5.06; H3 0.23 1.03 4.93; H4 0.23 -0.14 6.30; N5 0.79 -0.95 4.40; C6 0.50 -2.35 4.83; H7 -0.57 -2.55 4.70; H8 1.06 -3.05 4.20; H9 0.78 -2.49 5.89; Si10 2.56 -0.62 4.55; H11 2.84 -0.58 6.03; H12 2.84 0.75 3.96; H13 3.30 -1.72 3.90; Pt(l) 0.21 -0.60 2.31"}, "doubts": ["Some of these results are doubtful; see the notes after them."], "notes_on_the_results": {"doubts": ["In rev-vdW-DF2 1 of 4 starts of SiH3N(CH3)2* didn't stay as they were. The lowest of those became SiH2N(CH3)2* + H*, 0.98 eV below the given state, which may be short-lived.", "On PET-MAD 92 of 112 starts of SiH3N(CH3)2* broke up, so it may split as it lands. Its state is only the lowest that stayed whole."]}, "run_times": ["a search for a fragment's layers with the learned potential PET-MAD (128 atoms): 9,086 s on 16 vCPUs (AMD EPYC).", "anneals by molecular dynamics, and relaxations with a learned potential, and not DFT (124 atoms): 121 s on one shared H100.", "relaxations with a learned potential, and not DFT, 2 runs (124 to 137 atoms): 1 to 53 s each on one shared H100.", "rev-vdW-DF2 relaxation of a slab in our DFT code, 8 runs (124 to 137 atoms): 258 to 1,473 s each on 16 vCPUs (AMD EPYC, Intel Xeon).", "rev-vdW-DF2 single point on a slab in our DFT code, with a search for lower electronic states, 4 runs (124 to 137 atoms): 82 to 1,051 s each on 16 vCPUs (AMD EPYC, Intel Xeon).", "a search for a fragment's poses with the learned potential PET-MAD (137 atoms): 1,685 s on 16 vCPUs (Intel Xeon).", "r²SCAN+rVV10 single point on a slab in our DFT code, with a search for lower electronic states, 2 runs (124 to 137 atoms): 263 to 641 s each on 16 vCPUs (AMD EPYC, Intel Xeon).", "optB88-vdW single point on a slab in our DFT code, with a search for lower electronic states, 2 runs (124 to 137 atoms): 68 to 150 s each on 16 vCPUs (AMD EPYC, Intel Xeon).", "RPBE single point on a slab in our DFT code, with a search for lower electronic states, 2 runs (124 to 137 atoms): 66 to 82 s each on 16 vCPUs (AMD EPYC, Intel Xeon).", "rev-vdW-DF2 force constants of an adsorbate by finite differences in our DFT code, 3 runs (137 atoms): 1,042 to 1,220 s each on 16 vCPUs (AMD EPYC, Intel Xeon)."]}